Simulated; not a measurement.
{"formula": "La5AgTe8", "space_group": "I-4", "property": "band gap under pressure", "method": {"name": "r²SCAN+rVV10, from cells of slightly less and more volume with the shape and atoms relaxed, at 0 K", "program": "dft", "known_error": "In our tests of r²SCAN on nine mostly stiff crystals without moments, the gap's dE/d ln V was on average 1.0 eV from the measured one and its dE/dP 7 meV per GPa, though a soft crystal's error per GPa can be many times that."}, "notes": ["The slopes leave out spin–orbit coupling, which can change them.", "The remaining notes are on the crystal's structure and ground state.", "r²SCAN+rVV10 puts Cu's and Ag's filled d levels too high, so such a compound's gap is typically 0.6 to 1.1 eV too narrow, and can close.", "With spin–orbit coupling a gap in r²SCAN+rVV10 is usually too narrow, so it needn't be nearer the real one than the gap without."], "caution": "Some of these results are doubtful; see the notes after them.", "values": {"gap_slope_with_pressure_meV_per_GPa": null, "gap_slope_with_log_volume_eV": null, "least_direct_gap_slope_with_log_volume_eV": 1.32, "hydrostatic_bulk_modulus_GPa": 52.0}, "structure": {"cell": {"a": 9.544, "c": 9.797}, "sites": [["Ag", "2a", 0, 0, 0], ["La", "2c", 0, 0.5, 0.25], ["La", "8g", 0.1267, 0.2518, 0.6318], ["Te", "8g", 0.0682, 0.313, 0.9571], ["Te", "8g", 0.0784, 0.1796, 0.3136]], "relaxed_in": "r²SCAN+rVV10", "starting_structure": "a calculated one from the Alexandria database"}, "ground_state": {"method": "r²SCAN+rVV10", "program": "dft", "energy_above_hull_meV_per_atom": 35, "band_gap_eV": 1.33, "band_gap_with_spin_orbit_eV": 1.08, "magnetic_order": "none"}, "notes_on_the_results": {"notes": ["With 2% less and more volume (steps of 0.02 in ln V), and the shape and atoms relaxed, the pressure changes by +1.09 and −0.99 GPa, which is a bulk modulus of 52.0 GPa. Each 1% of volume changes a by 0.34% and c by 0.32%.", "The r²SCAN+rVV10 gap changes by −44 meV when squeezed and by +27 meV when stretched. Those make no single slope, as the top of the valence bands moves to another k-point when stretched. The squeezed side alone gives a dE/d ln V of 2.19 eV and the stretched side 1.34, and neither counts as a result.", "The least direct gap changes by −27 meV when squeezed and by +26 meV when stretched, so its dE/d ln V is 1.32 eV and its dE/dP is −25.4 meV per GPa.", "Its elastic constants didn't settle whether the structure is mechanically stable, and these results are for it with its symmetry kept."]}, "run_times": {"this_property": ["r²SCAN+rVV10 relaxation in a fixed cell, 5 runs (14 atoms, 96 k-points): from 15 s (1 step) to 36 s (4 steps) on 16 vCPUs (AMD EPYC), summing to 2.1 min.", "r²SCAN+rVV10 single point with band energies, 3 runs (14 atoms, 3×3×3 k-mesh, bands at 32 k-points): 15 s each on 16 vCPUs, summing to 45 s.", "Together these used 45 vCPU-minutes."]}}